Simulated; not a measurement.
{"formula": "MgIn15Sn4", "space_group": "P4/mmm", "property": "Mössbauer parameters", "of": {"nucleus": "119Sn"}, "method": {"name": "r²SCAN", "program": "dft", "known_error": "In our tests its isomer shifts missed 27 measured ones by 0.12 mm/s on average, and its splittings were typically a quarter off, and too large for tin(II)."}, "notes": ["The parameters are for atoms at rest. Velocities are for the γ ray of 23.87 keV. The splitting has the sign of eQVzz, for the excited level's tabulated quadrupole moment Q of −132 mb (Stone, IAEA, INDC(NDS)-0833, 2021). A site's number counts its element's sites in the structure's order.", "The isomer shift is against CaSnO₃ or SnO₂, from the density at the nucleus by a straight line that is fitted to the measured shifts of 27 sites. How well it ranks similar crystals hasn't been tested.", "Spin–orbit coupling is left out, which can move the gradients at and beside In and Sn. In our tests it moved some heavy elements' by next to nothing, and Bi's in Bi₂Se₃ by over half.", "The remaining notes are on the crystal's structure and ground state.", "r²SCAN puts grey tin, the reference for Sn, about 0.1 eV per atom too far below white tin, the metal (against the real difference in Mehl et al., arXiv:2010.07168). So a metal's formation energy can be about 0.1 eV too high for each Sn atom, as our fit to measured intermetallics also finds, with a wide scatter. That changes its energy above the hull only where elemental Sn is a competing phase."], "structure": {"cell": {"a": 4.489, "c": 25.995}, "sites": [["Mg", "1a", 0, 0, 0], ["In", "1c", 0.5, 0.5, 0], ["In", "2e", 0, 0.5, 0.5], ["In", "2h", 0.5, 0.5, 0.1892], ["In", "2h", 0.5, 0.5, 0.3947], ["In", "4i", 0, 0.5, 0.0928], ["In", "4i", 0, 0.5, 0.2959], ["Sn", "2g", 0, 0, 0.199], ["Sn", "2g", 0, 0, 0.4012]], "relaxed_in": "r²SCAN", "starting_structure": "a calculated one from the Alexandria database"}, "values": {"sites": {"Sn1": {"isomer_shift_mm_per_s": 2.84, "quadrupole_splitting_mm_per_s": -0.51, "Vzz_1e21_V_per_m2": 6.1, "asymmetry": 0, "Vzz_axis": "along c"}, "Sn2": {"isomer_shift_mm_per_s": 2.79, "quadrupole_splitting_mm_per_s": -0.41, "Vzz_1e21_V_per_m2": 4.97, "asymmetry": 0, "Vzz_axis": "along c"}}, "mean_isomer_shift_mm_per_s": 2.82}, "ground_state": {"method": "r²SCAN", "program": "dft", "energy_above_hull_meV_per_atom": 55, "magnetic_order": "none"}, "notes_on_the_results": {"notes": ["At Sn1, a coarser mesh of k-points changes the quadrupole splitting by 0.04 mm/s.", "At Sn2, a coarser mesh of k-points changes the quadrupole splitting by 0.02 mm/s.", "By Löwdin's projections, Sn1's valence shell holds 1.57 s and 2.27 p electrons, of which the p orbital along the axis of Vzz holds 0.70 electrons, and the two across it 0.79 each on average; Sn2's valence shell holds 1.56 s and 2.29 p electrons, of which the p orbital along the axis of Vzz holds 0.72 electrons, and the two across it 0.79 each on average. These counts move charge from anions to cations, so they compare only between sites with like neighbours, and to about 0.03 electron. In our tests an imbalance of under 0.2 electron followed the gradient poorly. In a few test crystals an s electron was worth about +3.6 mm/s of shift, and a p electron −0.4."]}, "run_times": {"this_property": ["r²SCAN single point with electric field gradients, 2 runs (20 atoms): 10 s (162 k-points) and 38 s (392 k-points) on 16 vCPUs.", "r²SCAN single point (20 atoms, 484 k-points): 66 s on 16 vCPUs (Intel Xeon).", "Together these used 30 vCPU-minutes."]}}